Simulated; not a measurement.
{"property": "migration barrier, by several methods", "host": "ZnSe", "host_structure": "zinc-blende", "defect": "interstitial As", "charge": 1, "unpaired_electrons": 0, "definition": "The highest point of the lowest path that was found on which the guest can travel without end in at least one direction, counted from the defect's lowest form (a form is a relaxed local minimum), at a fixed charge and spin. As for diffusion in equilibrium, the path needn't pass through that form, though a guest that starts there has to get out of it first. The guest may take a host atom's site while that atom stays beside it (within 3.3 Å for the lowest form, unless the path has a lower one, and about 4.7 Å on the way, or 0.3 Å more in the larger cell). It leaves out the energy to form the defect, and any trapping at others. That path is r²SCAN's, for travel in all three dimensions. A rough first look in r²SCAN tried the charges +3, +1, 0 and −1. This one was taken as the lowest of those over part of the gap. It needn't be the stable one at a given Fermi level.", "in_every_method": "The structures are r²SCAN's, in fixed supercells on the host's r²SCAN lattice, and the other methods' values are at those. A method shares the doubts of those that it builds on. There is no zero-point, thermal or spin–orbit term, and the two functionals have no added dispersion term. The values are for supercells with no spin polarisation, and a state with opposite moments on two parts of the defect can be lower. A charged cell has a uniform background, and no correction, which would nearly cancel in a barrier.", "check_against_measurements": "Only the two functionals were set against measurements of anything like this defect. The search can miss a lower form or path, which no later method would mend, and a measured barrier can include trapping or be along a harder direction.", "methods": [{"method": "r²SCAN", "program": "dft", "how": "Plane-wave PAW DFT, on the host's r²SCAN lattice, with the supercell fixed and all atoms free. Forms were relaxed from many starts and joined by climbing-image elastic bands, in r²SCAN at 420 eV, in 64 sites with 2×2×2 k-points. The search then went on from its low forms and hops in 128 sites with one mean-value k-point. In all it took 109 relaxations and 86 bands in r²SCAN. r²SCAN's barrier is from single points on the deciding structures, at 520 eV with 2×2×2 k-points. Those runs were made earlier, and aren't among the times below.", "known_error": "It missed 10 loosely measured barriers of interstitials, most in nitrides, by 0.43 eV on average (at worst 1.15 too low).", "barrier_eV": 0.7}, {"method": "HSE06", "program": "dft", "how": "r²SCAN's value, plus the change from r²SCAN to HSE06 in self-consistent single points, in 64 sites at 520 eV with 2×2×2 k-points.", "known_error": "With its own structures it did about as well as r²SCAN on those.", "barrier_eV": 0.71}, {"method": "RPA+ on r²SCAN's orbitals", "program": "dft", "how": "r²SCAN's value, plus the change from r²SCAN to exact exchange with random-phase correlation and a local short-range correction, evaluated once on r²SCAN's orbitals. That is for the whole cell of 64 sites at 500 eV, without the cores' correlation, at the one k-point (½, ½, 0).", "known_error": "It wasn't checked on this sort of defect, and was no nearer than r²SCAN to other guests' measured barriers. Another k-point moved its change by up to 0.24 eV in a test with a small gap, and by 0.03 or less in four others.", "barrier_eV": 0.72, "each_run_with_its_scf": ["40.8 minutes on 32 vCPUs, with 26 GiB", "41.4 minutes on 32 vCPUs, with 26 GiB"]}, {"method": "RPA+ on HSE06's orbitals", "program": "dft", "how": "HSE06's value, plus the change from HSE06 to exact exchange with random-phase correlation and a local short-range correction, evaluated once on HSE06's orbitals. That is for the whole cell of 64 sites at 500 eV, without the cores' correlation, at the one k-point (½, ½, 0).", "known_error": "It wasn't checked on this sort of defect, and was no nearer than r²SCAN to other guests' measured barriers. Other k-points moved its change by up to 0.05 eV in five hops in Si and Ge.", "barrier_eV": 0.72, "each_run_with_its_scf": ["53.0 minutes on 32 vCPUs, with 33 GiB", "49.5 minutes on 32 vCPUs, with 33 GiB"]}, {"method": "CCSD(T) embedded in RPA+", "program": "dft", "how": "The value in RPA+ on HSE06's orbitals, plus the change when coupled cluster with singles, doubles and perturbative triples replaces it for a region around the defect, in the same cell and at the same k-point. It keeps about 8 to 11 virtual natural orbitals for each occupied one, with an MP2 correction for more. The rest of the crystal stays in RPA+.", "known_error": "It wasn't checked on this sort of defect, and was no nearer than r²SCAN to other guests' measured barriers. A larger region or more virtual orbitals moved it by up to 0.03 eV in five simple closed-shell hops.", "why_null": "It wasn't run, since a region of whole shells, with all the nearest neighbours of the atoms that change, would have over about 48 occupied orbitals, the limit that was set for these machines' memory.", "barrier_eV": null}], "structures": {"about": "r²SCAN's places in the smaller cell, in Å, of the atoms near the change, at the minimum and then at the saddle, where like atoms are paired by nearness. The saddle needn't lie beside the minimum, so the arrows needn't show a single hop, and an atom's periodic image may be nearer to the guest than the place that is shown.", "unit_cell_ang": [[5.666, 0.0, 0.0], [0.0, 5.666, 0.0], [0.0, 0.0, 5.666]], "supercell_ang": [[0.0, -11.332, 0.0], [-11.332, 0.0, 0.0], [0.0, 0.0, -11.332]], "atoms": ["As 0.00 0.00 0.00 → 1.04 0.14 -1.10", "Zn -2.13 0.64 -0.62 → -1.13 0.76 -0.26", "Se 0.71 -0.84 -2.20 → 0.79 -1.51 -2.74", "Se -2.69 2.22 -2.20 → -2.35 2.00 -2.01", "Se -2.92 -0.96 0.99 → -2.53 -0.79 0.86", "Zn -1.04 -2.15 -3.47 → -1.28 -2.39 -3.63", "Zn 1.94 0.79 -3.58 → 2.07 0.81 -3.54", "Se 0.70 2.20 0.85 → 0.38 2.36 0.92", "Zn 2.00 -2.28 -0.61 → 1.87 -2.56 -0.70", "Se 3.33 -0.78 0.80 → 3.02 -0.66 0.60", "Zn 1.99 0.63 2.30 → 1.73 0.80 2.24", "Se 0.38 -3.57 -4.89 → 0.37 -3.65 -5.01", "Zn -1.03 -2.12 2.14 → -1.03 -2.16 2.22"]}, "run_times": ["r²SCAN single point, in the DFT code, 2 runs (65 atoms): 37 s each on 16 vCPUs (AMD EPYC).", "HSE06 single point, in the DFT code, 2 runs (65 atoms): 206 to 217 s each on 16 vCPUs (AMD EPYC).", "RPA+ single point on r²SCAN's orbitals, in the DFT code, 2 runs (65 atoms): 2,448 to 2,483 s each on 32 vCPUs (Intel Xeon).", "RPA+ single point on HSE06's orbitals, in the DFT code, 2 runs (65 atoms): 2,971 to 3,180 s each on 32 vCPUs (Intel Xeon)."]}